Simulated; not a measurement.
{"formula": "PtSi3P2", "space_group": "P1", "property": "phonon spectrum", "method": {"name": "harmonic phonons by finite displacements in r²SCAN", "program": "The DFT code for the forces and phonopy 4.13 for the dynamical matrices, with our own scripts for the force constants, their interpolation and the sums", "known_error": "In our tests of r²SCAN on insulators without moments, the highest optical frequency at Γ, without any longitudinal shift, was typically 1.3% from the measured one (91 crystals) and the entropy at 298 K 1.2% (62), with nine in ten within about 6 and 4%, but one soft polar mode was 30% too low. Those tests had phonopy's usual interpolation, and not this one, which hasn't been tested against measurement. It's least sure for the softest sound waves, which it can make too stiff or too soft, and so for the displacements, above all in layers, chains or molecules."}, "notes": ["The force constants are from frozen waves at 8 distinct wavevectors, on a superlattice that is at least 9 Å across.", "The LO–TO splitting is from Born charges and ε∞ found by perturbation theory with r²SCAN.", "The optical frequencies at Γ are without the shift of the longitudinal modes.", "On a superlattice under 10 Å across the displacements may be off by 5% or more, since it has few of the long waves on which they rest.", "The sums over the modes are given whether or not the crystal survives to each temperature, and leave out anharmonicity and thermal expansion.", "An instability between the calculated wavevectors could be missed, as could a weak one to a uniform strain.", "The Debye temperature is that of a Debye spectrum with the same mean frequency, and can lie far from the usual one, which rests on the sound waves.", "Wavevectors q are in the reciprocal axes of the conventional cell.", "The values leave out spin–orbit coupling."], "values": {"has_imaginary_modes": false, "highest_frequency_cm-1": 525, "optical_frequencies_at_gamma_cm-1": [114, 127, 150, 170, 178, 188, 209, 221, 229, 244, 250, 261, 277, 285, 292, 301, 318, 330, 346, 397, 399, 420, 427, 449, 454, 457, 472, 474, 480, 486, 495, 501, 517], "highest_longitudinal_frequency_at_gamma_cm-1": 525, "frequencies_at_zone_boundary_cm-1": {"q = (0, 0, 1/2)": [73, 78, 82, 93, 102, 125, 177, 191, 194, 205, 211, 229, 239, 253, 259, 278, 286, 295, 296, 320, 333, 344, 401, 407, 417, 428, 442, 453, 462, 472, 474, 480, 493, 500, 502, 517], "q = (0, 1/2, 1/2)": [95, 106, 112, 120, 128, 143, 170, 176, 194, 204, 211, 227, 240, 247, 265, 279, 285, 305, 309, 329, 335, 352, 388, 409, 423, 427, 444, 448, 465, 469, 475, 484, 492, 495, 503, 505], "q = (0, 1/2, 0)": [96, 100, 113, 125, 129, 135, 169, 186, 193, 202, 218, 228, 241, 244, 257, 269, 291, 305, 308, 323, 335, 362, 394, 410, 417, 426, 443, 454, 462, 470, 472, 483, 491, 497, 504, 508], "q = (1/2, 0, 1/2)": [98, 107, 112, 117, 126, 132, 169, 178, 179, 198, 211, 215, 229, 242, 271, 286, 291, 300, 304, 313, 326, 372, 397, 401, 423, 436, 450, 457, 466, 471, 480, 483, 484, 490, 498, 508], "q = (1/2, 0, 0)": [98, 104, 106, 113, 135, 139, 166, 176, 180, 194, 206, 222, 234, 240, 273, 277, 293, 295, 298, 311, 327, 374, 402, 414, 419, 433, 444, 454, 462, 473, 480, 484, 488, 490, 498, 509], "q = (1/2, 1/2, 1/2)": [99, 104, 111, 118, 120, 139, 170, 170, 180, 204, 209, 225, 234, 245, 261, 277, 302, 308, 314, 326, 345, 368, 403, 406, 422, 435, 444, 453, 460, 467, 476, 479, 486, 490, 498, 509], "q = (1/2, 1/2, 0)": [100, 106, 111, 111, 127, 135, 170, 176, 192, 201, 206, 211, 236, 246, 262, 280, 300, 302, 315, 330, 344, 373, 405, 413, 418, 430, 448, 451, 456, 470, 476, 478, 482, 489, 502, 506]}, "dispersion_cm-1": {"(ζ, 0, 0)": {"ζ = 0": [0, 0, 0, 114, 127, 150, 170, 178, 190, 209, 221, 234, 244, 250, 261, 278, 285, 292, 301, 318, 330, 346, 397, 399, 421, 427, 450, 456, 457, 472, 475, 480, 486, 495, 506, 517], "ζ = 1/4*": [69, 75, 100, 112, 118, 140, 173, 178, 185, 199, 217, 228, 232, 247, 265, 276, 292, 297, 302, 313, 327, 363, 397, 414, 417, 430, 446, 455, 460, 470, 477, 483, 486, 494, 502, 513], "ζ = 1/2": [98, 104, 106, 113, 135, 139, 166, 176, 180, 194, 206, 222, 234, 240, 273, 277, 293, 295, 298, 311, 327, 374, 402, 414, 419, 433, 444, 454, 462, 473, 480, 484, 488, 490, 498, 509]}, "(0, ζ, 0)": {"ζ = 0": [0, 0, 0, 114, 127, 150, 170, 179, 188, 211, 221, 230, 244, 250, 261, 278, 285, 292, 301, 319, 330, 346, 397, 400, 421, 427, 450, 454, 458, 472, 475, 480, 486, 497, 501, 524], "ζ = 1/4*": [60, 66, 97, 119, 126, 142, 174, 185, 188, 203, 219, 227, 241, 250, 258, 275, 288, 298, 305, 319, 331, 355, 393, 410, 417, 427, 447, 455, 458, 470, 477, 482, 484, 495, 503, 517], "ζ = 1/2": [96, 100, 113, 125, 129, 135, 169, 186, 193, 202, 218, 228, 241, 244, 257, 269, 291, 305, 308, 323, 335, 362, 394, 410, 417, 426, 443, 454, 462, 470, 472, 483, 491, 497, 504, 508]}, "(0, 0, ζ)": {"ζ = 0": [0, 0, 0, 114, 127, 150, 170, 181, 188, 209, 221, 229, 244, 250, 261, 277, 285, 292, 301, 318, 330, 350, 397, 399, 422, 428, 450, 454, 457, 472, 475, 480, 491, 495, 502, 517], "ζ = 1/4*": [40, 47, 64, 103, 117, 140, 175, 187, 190, 207, 215, 233, 238, 255, 258, 279, 285, 293, 298, 319, 332, 347, 398, 404, 420, 428, 446, 453, 460, 472, 474, 480, 492, 498, 502, 517], "ζ = 1/2": [73, 78, 82, 93, 102, 125, 177, 191, 194, 205, 211, 229, 239, 253, 259, 278, 286, 295, 296, 320, 333, 344, 401, 407, 417, 428, 442, 453, 462, 472, 474, 480, 493, 500, 502, 517]}}, "density_of_states": {"bin_width_cm-1": 40, "percent_of_modes": [0, 1, 10, 5, 9, 10, 7, 11, 5, 3, 9, 14, 14, 0]}, "mean_frequency_cm-1": 311, "mean_frequency_by_element_cm-1": {"Pt": 137, "Si": 350, "P": 340}, "debye_temperature_of_the_mean_frequency_K": 597, "widest_gap_cm-1": 15, "branch_groups": [{"branches": 6, "range_cm-1": [0, 150], "kinetic_energy_percent": {"Pt": 81, "Si": 12}}, {"branches": 16, "range_cm-1": [165, 375], "kinetic_energy_percent": {"Si": 55, "P": 38}}, {"branches": 14, "range_cm-1": [388, 525], "kinetic_energy_percent": {"Si": 61, "P": 39}}], "zero_point_energy_meV_per_atom": 57.9, "vibrational_free_energy_meV_per_atom": {"50 K": 58, "100 K": 56, "200 K": 47, "298 K": 30, "600 K": -60, "1000 K": -237}, "vibrational_entropy_J_per_K_mol_atoms": {"50 K": 1.0, "100 K": 4.5, "200 K": 13.0, "298 K": 20.4, "600 K": 36.0, "1000 K": 48.3}, "isochoric_heat_capacity_J_per_K_mol_atoms": {"50 K": 2.6, "100 K": 8.1, "200 K": 16.5, "298 K": 20.3, "600 K": 23.6, "1000 K": 24.5}, "isochoric_specific_heat_at_298_K_J_per_g_K": 0.357, "mean_on_site_force_constant_N_per_m": {"Pt": 261, "Si": 226, "P": 238}, "rms_displacement_along_one_axis_at_298_K_Å": {"Pt": 0.056, "Si": 0.066, "P": 0.065}, "rms_displacement_along_one_axis_at_0_K_Å": {"Pt": 0.027, "Si": 0.045, "P": 0.044}, "rms_displacement_by_axis_at_298_K_Å": {"Pt": {"a": 0.056, "b": 0.056, "c": 0.056}, "Si": {"a": 0.067, "b": 0.065, "c": 0.067}, "P": {"a": 0.066, "b": 0.063, "c": 0.066}}}, "structure": {"cell": {"a": 4.868, "b": 5.502, "c": 8.104, "alpha": 91.51, "beta": 93.48, "gamma": 108.03}, "sites": [["Pt", "1a", 0, 0, 0], ["Pt", "1a", 0.1471, 0.283, 0.442], ["Si", "1a", 0.2045, 0.7375, 0.8379], ["Si", "1a", 0.3245, 0.0389, 0.2457], ["Si", "1a", 0.5012, 0.3092, 0.6743], ["Si", "1a", 0.7083, 0.6155, 0.1107], ["Si", "1a", 0.8134, 0.2471, 0.1961], ["Si", "1a", 0.8156, 0.8932, 0.5152], ["P", "1a", 0.339, 0.403, 0.9203], ["P", "1a", 0.4431, 0.682, 0.3273], ["P", "1a", 0.6423, 0.9778, 0.7593], ["P", "1a", 0.9427, 0.5554, 0.6046]], "relaxed_in": "r²SCAN", "starting_structure": "a calculated one from the Materials Project"}, "ground_state": {"method": "r²SCAN", "program": "dft", "energy_above_hull_meV_per_atom": 0, "magnetic_order": "none"}, "notes_on_the_results": {"notes": ["For the interpolation, each force constant, apart from the dipoles' part, which is summed by Ewald's method, is shared among its pair's periodic images, with weights that fall as the seventh power of their distance, and the shares are then adjusted to meet Born and Huang's conditions of rotational invariance and zero stress. That leaves the modes at the superlattice's own wavevectors as they were calculated.", "The zone's boundary is listed only where a wave doubles the cell. The softest mode there has 69% of its kinetic energy on Pt and 21% on Si.", "The dispersion's lines are in the reciprocal axes of the conventional cell, and run from Γ up to the wave that doubles the primitive cell. A point with * is interpolated, which is least sure for the lowest branches, and can make a real mode imaginary, or an imaginary one real. At ζ = 0 the longitudinal modes have their shift for that direction. On a superlattice under 10 Å across, a low mode with * can be off by half or more, as one was in our test of HfVGe.", "The remaining notes are on the crystal's structure and ground state.", "At its size, the gap in r²SCAN is typically 20 to 40% too narrow, by our tests, and can be under half the real one."]}, "run_times": {"this_property": ["r²SCAN single point, 325 runs: from 10 s (12 atoms, 320 k-points) to 68 s (24 atoms, 160 k-points) on 16 vCPUs, summing to 2.9 h.", "r²SCAN DFPT permittivity and Born charges with their ground state (12 atoms, 120 k-points, further k-points of its own for the field's response): 74 s on 16 vCPUs (AMD EPYC).", "phonopy, phonon spectrum and thermal properties from given force constants (12 atoms): 12 s on 4 vCPUs (Intel Xeon).", "phonopy, phonon spectrum and thermal properties from given force constants (12 atoms): 37 s on 1 vCPU (Intel Xeon).", "phonopy, phonon density of states from given force constants (12 atoms): 14 s on 1 vCPU (Intel Xeon).", "phonopy, phonon dispersion from given force constants (12 atoms): 1 s on 1 vCPU (Intel Xeon).", "Together these used 47 vCPU-hours."]}}